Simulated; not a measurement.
{"formula": "Ca3In2Si3O12", "space_group": "Ia-3d", "property": "point defect", "of": {"defect": "O vacancy"}, "method": {"name": "DD-RSH-CAM supercell at one k-point, with the atoms held where r²SCAN left them after a search in PBEsol, and corrected for its size", "program": "VASP 6.6.1, with our DFT code for the band gap and the permittivities, and pydefect 0.10.1 for the correction", "known_error": "Seven anion vacancies' levels were 0.2 eV from measured ones on average."}, "notes": ["Charges from +2 to 0 were calculated, in a supercell of 80 atoms whose images lie 10.7 Å apart. There, at one mean-value k-point, away from Γ, VASP relaxed six defect structures with PBEsol, and then, with r²SCAN, the best at each charge that the defect held. A relaxation stops, often at its first step in the second functional, once it is predicted to gain under 4 meV more in the first or 8 meV in the second, and that gain is counted. One that runs out of steps may have up to 50 meV left. The size correction (after Kumagai and Oba) uses a static permittivity of 9.6.", "In our tests on nine oxides of Zn, Cd or main-group metals, DD-RSH-CAM's gap was always wider than the measured one, by 0.7 eV on average. So this gap may be too wide, and levels may lie nearer one edge or both than is given.", "The remaining notes are on the crystal's structure and ground state.", "The gap in r²SCAN is typically 20 to 30% too narrow, by our tests."], "caution": "Some of these results are doubtful; see the notes after them.", "values": {"host_band_gap_eV": 7.53, "stable_charges": [2, 0], "further_charges_may_be_stable": true, "transition_levels": [{"charges": "+2/0", "above_valence_band_eV": 4.8, "below_conduction_band_eV": 2.73}]}, "structure": {"cell": {"a": 12.331}, "sites": [["Ca", "24c", 0.125, 0, 0.25], ["In", "16a", 0, 0, 0], ["Si", "24d", 0.375, 0, 0.25], ["O", "96h", 0.0404, 0.0528, 0.6611]], "relaxed_in": "r²SCAN", "starting_structure": "a calculated one from the Materials Project"}, "ground_state": {"method": "r²SCAN", "program": "our DFT code", "energy_above_hull_meV_per_atom": 0, "magnetic_order": "none"}, "notes_on_the_results": {"notes": ["VASP then ran DD-RSH-CAM on three of the defect's structures and on the perfect cell, with the atoms held. Those are the states that were stable in r²SCAN or might become so, and the hybrid hasn't tested any other charge. The valence-band top is the perfect cell's highest level, moved by r²SCAN's step from its k-point to the true top, and the gap of 7.5 eV is DD-RSH-CAM's by our DFT code. DD-RSH-CAM's share of exact exchange falls from 100% at short range to 31% at long range, which is the inverse of the crystal's electronic permittivity, and is half way between at 0.3 Å.", "As the Fermi level rises through the gap, the defect's charge goes from +2 to 0. (+2/0) lies 4.80 eV above the valence-band top and 2.73 eV below the conduction-band bottom. It takes more than one electron at once (negative U), and there the charge +1 lies 0.27 eV higher. No negative state was found to be stable in the gap.", "Counting from the valence-band top, the study from r²SCAN's energies, in HSE06's gap of 5.7 eV, has (+2/0) at 3.26 eV. That puts (+2/0) 2.41 eV below HSE06's conduction-band bottom.", "At a charge of +2, its nearest Si (at first 1.65 Å away) moves about 0.9 Å outwards. At a charge of 0, its nearest Si (at first 1.65 Å away) moves about 0.1 Å inwards.", "No run was made at a negative charge, since the search stops where PBEsol shows no level of the defect's own for more electrons, so such a state isn't ruled out."]}, "run_times": {"this_property": ["Our DFT code, r²SCAN DFPT permittivity and Born charges with their ground state (80 atoms, 3×3×3 k-mesh, further k-points of its own for the field's response): 98 s on 16 vCPUs (AMD EPYC).", "Our DFT code, RPA@r²SCAN dielectric matrix at one q-point with its ground state (80 atoms, 1 k-point, 3,911 empty bands, 100 eV screening cutoff): 5.0 min on 16 vCPUs (AMD EPYC).", "Our DFT code, DD-RSH-CAM single point (80 atoms, 2×2×2 k-mesh): 3.7 min on 32 vCPUs (AMD EPYC).", "Our DFT code, r²SCAN single point (80 atoms, 3×3×3 k-mesh): 11 s on 16 vCPUs (AMD EPYC).", "Our DFT code, HSE06 single point (80 atoms, 2×2×2 k-mesh): 2.9 min on 32 vCPUs (AMD EPYC).", "Our DFT code, r²SCAN single point with band energies (80 atoms, 3×3×3 k-mesh, bands at 4 k-points): 12 s on 16 vCPUs (AMD EPYC).", "Our DFT code, r²SCAN DFPT Γ-point phonons, permittivity and Born charges with their ground state (80 atoms, 3×3×3 k-mesh, further k-points of its own for the field's response): 5.4 min on 16 vCPUs (AMD EPYC).", "pydefect, finite-size charge corrections, 8 runs: 2 to 5 s each on 4 vCPUs, summing to 27 s.", "Its runs, timed or not, include those on the perfect crystal, and the semilocal search for the defect's structures."]}}